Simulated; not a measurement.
{"formula": "BaMo(PO4)2", "space_group": "P-3", "property": "Bader charges", "method": {"name": "r²SCAN+U (U = 2.7 eV on Mo), with Bader's analysis of the density", "program": "our DFT code", "known_error": "In our tests on over 100 crystals, our DFT code's and VASP's mean charges of an element differed by 0.01 e in the median, and by about 0.3 e at most, in perchlorates, where our DFT code's match a calculation with all the electrons."}, "notes": ["Sites are numbered by element in the order of the structure's list, and are given only where an element's atoms differ by 0.05 e or more.", "A Bader charge is not an oxidation state: in a salt it's usually smaller, and in an alloy it also counts how the atoms share the space.", "Our own script averages the atoms' charges, and gives any maximum of the density on a bond between two like atoms of a non-metal or metalloid to those atoms.", "The remaining notes are on the crystal's structure and ground state.", "The gap in r²SCAN+U may be too narrow, but a U on Mo or W can also open a gap in a crystal that is really a metal.", "r²SCAN+U can choose the wrong magnetic order, or give one to a crystal that really has none."], "caution": "The crystal's structure or ground state is in some doubt; see the notes after the results.", "structure": {"cell": {"a": 4.908, "c": 7.824}, "sites": [["Ba", "1a", 0, 0, 0], ["Mo", "1b", 0, 0, 0.5], ["P", "2d", "1/3", "2/3", 0.2739], ["O", "2d", "1/3", "2/3", 0.0805], ["O", "6g", 0.0619, 0.3487, 0.339]], "relaxed_in": "r²SCAN+U (U = 2.7 eV on Mo)", "starting_structure": "a calculated one from the Alexandria database"}, "values": {"mean_charges_e": {"Ba": 1.71, "Mo": 2.52, "P": 3.88, "O": -1.5}, "charges_of_unlike_sites_e": {"O1": -1.56, "O2": -1.48}, "mean_basin_volumes_Å3": {"Ba": 24.5, "Mo": 10.5, "P": 2.8, "O": 15.3}}, "ground_state": {"method": "r²SCAN+U", "program": "our DFT code", "energy_above_hull_meV_per_atom": 6, "magnetic_order": "ferromagnetic", "kind_of_order_is_decided_in_this_method": false}, "notes_on_the_results": {"notes": ["The remaining notes are on the crystal's structure and ground state.", "The crystal lies 6 meV per atom above another structure of this formula, one from the Materials Project in space group P-1.", "The magnetic order is undecided, since the lowest states are too close to rank with confidence."]}, "run_times": {"this_property": ["Our DFT code, r²SCAN+U single point with Bader charges (12 atoms, 288 k-points, spin-polarised): 16 s on 16 vCPUs (AMD EPYC)."]}}